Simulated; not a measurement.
{"material": "amorphous Al₀.₇Ga₀.₃O₁.₅ on Ge", "family": "amorphous insulators on silicon, germanium and other cubic channels", "design": {"channel": "Ge", "host": "Al", "guest": "Ga", "share": 0.3, "nitrogen": 0}, "what": "one periodic stack of amorphous Al₀.₇Ga₀.₃O₁.₅ and Ge(001), with two interfaces", "formula": "Al42Ga18Ge88O106", "method": "A stack is periodic, with two abrupt interfaces on Ge(001), and has no native oxide, interlayer, hydrogen or fixed charge. The insulator has just enough extra anions to take the electrons of the faces' cut bonds. The insulator was melted and quenched between the faces by the learned potential PET-MAD, with every mass set to 25 u, under restraints that keep the channel whole, its back bonds free of anions, the anions apart and the film unpolarised. Then r²SCAN relaxed it for up to about eight steps at one k-point, with the channel's inner planes held, and lined up the two sides by the potentials at their atoms. The insulator's edges are medians over 6 cells of the glass alone, which PET-MAD quenched and r²SCAN relaxed. They are from PBE0 with 1/ε∞ of exact exchange, in one snapshot of PET-MAD's zero-point and 300 K vibrations. The channel's edges are HSE06's at r²SCAN's lattice, with the valence edge raised as spin–orbit coupling raises r²SCAN's. The code is our DFT code, but for the channel's lattice and spin–orbit shift and the glass's ε∞, which are VASP's.", "check_against_measurements": {"summary": "This method failed its check, against internal photoemission from one group on 12 channels and photoemission from seven groups on silicon. Between channels, a change in the insulator's conduction edge over the channel's valence edge was 0.68 eV off (root mean square), where 0.5 was allowed and predicting no change gives 0.70. A change of insulator was 0.69 eV off for electrons, against 0.64, and 0.87 for holes, against 0.92. Without silica, both were about twice as far off as predicting no change. Against internal photoemission, the conduction edges of insulators other than silica lay 0.5 eV too low on silicon, on average, and 0.5 eV too high on germanium. Barriers for holes were 0.7 eV too high on average, and Al₂O₃'s and HfO₂'s on silicon 0.9 to 2.3 eV too high. Nine of the alloy channels weren't compared, SiGe among them. The channel's gap, which the barrier for electrons subtracts, is unchecked, as are the density, the permittivity and the bonds.", "properties": {}}, "caveats": ["The potential feels no long-range field, and it sets where the ions near the interface end up, and so the interface's dipole. Melting eight pairs again in r²SCAN moved their mean barriers by up to 0.7 eV, and the standard errors leave that out.", "A stack has a gap if r²SCAN gives it over 0.3 eV at its one k-point. The others are averaged in, and the mean is unsound if they are the majority.", "By our own rule, a cell is partly crystallised if its cations' strongest Bragg peak is over half a perfect crystal's. Glassy ones have 0.15 to 0.4 of it, and some lie between.", "The hybrid's gaps of these glasses can miss those of real films by about 2 eV either way. Silica's is 9.9 eV against a measured 8.9 (Afanas'ev and Stesmans, 2000)."], "against_photoemission": "This very pair wasn't compared. In the check's Al₂O₃ on Ge, the insulator's conduction edge over the channel's valence edge is 0.58 eV above one group's measured value, and the barrier for holes is 0.48 eV above what follows from that group's gap of the insulator. This design may miss by another amount.", "this_stack": {"electron_barrier_ev": 1.535, "hole_barrier_ev": 4.057, "r2scan_gap_at_one_k_point_ev": 0.778}, "mean_of_all_stacks": {"electron_barrier_ev": 1.728, "hole_barrier_ev": 3.863, "percent_with_a_gap": 100.0}, "partly_crystallised": false, "strongest_bragg_peak_of_the_cations": 0.209, "mean_atom_of_the_channel_faces": {"bonds_to_insulator_anions": 2.062, "bonds_to_insulator_cations": 0.062, "bonds_along_the_face": 0.0, "share_with_under_four_bonds": 0.0}, "largest_force_left_ev_angstrom": 0.066, "quench_ps": 13.8, "structure_from_learned_potential": {"lattice_angstrom": [[11.361, 0.0, 0.0], [0.0, 11.361, 0.0], [0.0, 0.0, 32.029]], "sites_fractional": [["Ge", 0.0223, 0.0433, 0.4468], ["Ge", 0.2578, 0.2298, 0.4454], ["Ge", 0.0062, 0.4924, 0.4423], ["Ge", 0.2931, 0.7765, 0.4493], ["Ge", 0.4973, 0.9887, 0.4392], ["Ge", 0.7943, 0.287, 0.4485], ["Ge", 0.5351, 0.5438, 0.4446], ["Ge", 0.7483, 0.7449, 0.4496], ["Ge", 0.1407, 0.373, 0.4008], ["Ge", 0.3816, 0.1223, 0.3963], ["Ge", 0.1315, 0.8799, 0.4072], ["Ge", 0.3887, 0.6378, 0.399], ["Ge", 0.6366, 0.3841, 0.4051], ["Ge", 0.8837, 0.1431, 0.3992], ["Ge", 0.6392, 0.8743, 0.3997], ["Ge", 0.8831, 0.6315, 0.4025], ["Ge", 0.0107, 0.2583, 0.3542], ["Ge", 0.2487, 0.9988, 0.3559], ["Ge", 0.006, 0.7574, 0.3584], ["Ge", 0.2583, 0.5057, 0.3571], ["Ge", 0.5082, 0.2581, 0.3575], ["Ge", 0.758, 0.0069, 0.3568], ["Ge", 0.5093, 0.7587, 0.3538], ["Ge", 0.7556, 0.5055, 0.357], ["Ge", 0.125, 0.125, 0.3104], ["Ge", 0.375, 0.375, 0.3104], ["Ge", 0.125, 0.625, 0.3104], ["Ge", 0.375, 0.875, 0.3104], ["Ge", 0.625, 0.125, 0.3104], ["Ge", 0.875, 0.375, 0.3104], ["Ge", 0.625, 0.625, 0.3104], ["Ge", 0.875, 0.875, 0.3104], ["Ge", 0.0, 0.0, 0.266], ["Ge", 0.25, 0.25, 0.266], ["Ge", 0.0, 0.5, 0.266], ["Ge", 0.25, 0.75, 0.266], ["Ge", 0.5, 0.0, 0.266], ["Ge", 0.75, 0.25, 0.266], ["Ge", 0.5, 0.5, 0.266], ["Ge", 0.75, 0.75, 0.266], ["Ge", 0.125, 0.375, 0.2217], ["Ge", 0.375, 0.125, 0.2217], ["Ge", 0.125, 0.875, 0.2217], ["Ge", 0.375, 0.625, 0.2217], ["Ge", 0.625, 0.375, 0.2217], ["Ge", 0.875, 0.125, 0.2217], ["Ge", 0.625, 0.875, 0.2217], ["Ge", 0.875, 0.625, 0.2217], ["Ge", 0.0, 0.25, 0.1774], ["Ge", 0.25, 0.0, 0.1774], ["Ge", 0.0, 0.75, 0.1774], ["Ge", 0.25, 0.5, 0.1774], ["Ge", 0.5, 0.25, 0.1774], ["Ge", 0.75, 0.0, 0.1774], ["Ge", 0.5, 0.75, 0.1774], ["Ge", 0.75, 0.5, 0.1774], ["Ge", 0.125, 0.125, 0.133], ["Ge", 0.375, 0.375, 0.133], ["Ge", 0.125, 0.625, 0.133], ["Ge", 0.375, 0.875, 0.133], ["Ge", 0.625, 0.125, 0.133], ["Ge", 0.875, 0.375, 0.133], ["Ge", 0.625, 0.625, 0.133], ["Ge", 0.875, 0.875, 0.133], ["Ge", 0.0066, 0.9914, 0.0895], ["Ge", 0.2521, 0.2497, 0.0873], ["Ge", 0.9969, 0.4952, 0.0863], ["Ge", 0.251, 0.7499, 0.0888], ["Ge", 0.5026, 0.9937, 0.0882], ["Ge", 0.7508, 0.253, 0.0888], ["Ge", 0.5003, 0.4962, 0.0861], ["Ge", 0.7492, 0.7496, 0.0899], ["Ge", 0.1174, 0.3593, 0.0414], ["Ge", 0.3821, 0.1222, 0.0449], ["Ge", 0.1286, 0.8696, 0.0418], ["Ge", 0.3705, 0.6249, 0.0439], ["Ge", 0.6286, 0.3704, 0.0408], ["Ge", 0.8739, 0.1141, 0.0514], ["Ge", 0.6205, 0.8582, 0.044], ["Ge", 0.8609, 0.6232, 0.0446], ["Ge", 0.0159, 0.192, 0.0033], ["Ge", 0.2774, 0.9806, 0.0014], ["Ge", 0.9978, 0.7346, 0.0005], ["Ge", 0.2174, 0.5193, 0.0044], ["Ge", 0.5325, 0.213, 0.9996], ["Ge", 0.7452, 0.9967, 0.0082], ["Ge", 0.5006, 0.7367, 0.9942], ["Ge", 0.7252, 0.5199, 0.9954], ["O", 0.8703, 0.3198, 0.8958], ["Ga", 0.969, 0.2195, 0.6096], ["O", 0.2969, 0.0603, 0.6279], ["O", 0.5743, 0.7739, 0.6217], ["Al", 0.6422, 0.3829, 0.7417], ["Al", 0.5981, 0.0946, 0.8729], ["O", 0.1022, 0.0749, 0.9827], ["O", 0.6902, 0.0348, 0.6708], ["Al", 0.5124, 0.28, 0.8102], ["O", 0.601, 0.8791, 0.5446], ["O", 0.4745, 0.359, 0.5605], ["O", 0.3048, 0.4951, 0.9613], ["O", 0.0509, 0.2107, 0.7686], ["O", 0.8026, 0.6621, 0.815], ["Ga", 0.1934, 0.4118, 0.599], ["O", 0.191, 0.5354, 0.6397], ["O", 0.8217, 0.8577, 0.878], ["Ga", 0.6314, 0.8746, 0.6648], ["O", 0.0939, 0.4573, 0.9232], ["O", 0.3511, 0.2793, 0.4845], ["O", 0.957, 0.7433, 0.9454], ["O", 0.742, 0.0484, 0.5481], ["Al", 0.9638, 0.704, 0.5774], ["Al", 0.7888, 0.4564, 0.9], ["Al", 0.9645, 0.5176, 0.7388], ["O", 0.4721, 0.731, 0.7549], ["Al", 0.9081, 0.8421, 0.6388], ["O", 0.6396, 0.6432, 0.4678], ["Al", 0.8404, 0.0014, 0.8541], ["O", 0.8712, 0.3018, 0.5721], ["O", 0.9962, 0.7127, 0.6332], ["Al", 0.9778, 0.0723, 0.7707], ["O", 0.7713, 0.4473, 0.8427], ["Ga", 0.0698, 0.3493, 0.8001], ["Ga", 0.7725, 0.8843, 0.5422], ["O", 0.8808, 0.0562, 0.904], ["Ga", 0.3773, 0.2366, 0.5383], ["O", 0.2354, 0.1595, 0.5517], ["O", 0.3138, 0.3038, 0.6141], ["O", 0.9278, 0.4587, 0.6382], ["O", 0.6464, 0.5786, 0.6722], ["O", 0.8803, 0.2068, 0.6587], ["O", 0.4003, 0.5733, 0.892], ["Al", 0.3432, 0.9894, 0.8532], ["Ga", 0.4326, 0.5105, 0.5407], ["Al", 0.5457, 0.5994, 0.915], ["O", 0.9031, 0.3922, 0.4646], ["O", 0.3576, 0.8552, 0.5737], ["O", 0.6445, 0.1045, 0.9868], ["O", 0.1209, 0.1343, 0.6863], ["O", 0.2861, 0.3912, 0.8735], ["O", 0.0753, 0.9225, 0.9123], ["O", 0.3043, 0.8607, 0.8825], ["Al", 0.5868, 0.0337, 0.5317], ["O", 0.1121, 0.8207, 0.8308], ["O", 0.0781, 0.3053, 0.8533], ["Al", 0.025, 0.6019, 0.925], ["O", 0.8596, 0.6015, 0.7158], ["O", 0.3921, 0.2123, 0.7842], ["O", 0.3985, 0.8737, 0.9872], ["Ga", 0.5659, 0.6125, 0.6264], ["Al", 0.3114, 0.0241, 0.5732], ["O", 0.976, 0.4878, 0.7933], ["O", 0.8127, 0.8134, 0.4933], ["O", 0.3569, 0.7448, 0.6657], ["O", 0.9393, 0.9689, 0.6705], ["O", 0.1819, 0.9532, 0.5441], ["O", 0.5213, 0.4303, 0.8256], ["Al", 0.3473, 0.762, 0.7227], ["Al", 0.73, 0.7594, 0.8485], ["O", 0.3229, 0.9654, 0.7988], ["O", 0.0933, 0.6113, 0.9842], ["Al", 0.459, 0.3526, 0.6168], ["O", 0.2614, 0.2972, 0.6939], ["O", 0.1087, 0.7052, 0.5561], ["O", 0.5744, 0.9984, 0.7631], ["O", 0.2755, 0.5069, 0.5546], ["Al", 0.0218, 0.3253, 0.9105], ["Al", 0.9149, 0.8978, 0.9247], ["O", 0.8197, 0.4929, 0.9538], ["O", 0.4845, 0.9925, 0.8834], ["O", 0.1474, 0.1317, 0.4708], ["Al", 0.2183, 0.5664, 0.7522], ["O", 0.2515, 0.1031, 0.8696], ["Ga", 0.3813, 0.4934, 0.8425], ["Al", 0.917, 0.4511, 0.5802], ["Al", 0.5891, 0.8346, 0.7657], ["Ga", 0.5394, 0.1106, 0.6627], ["O", 0.6769, 0.1833, 0.9105], ["O", 0.4443, 0.5079, 0.4855], ["O", 0.707, 0.0685, 0.8336], ["O", 0.4792, 0.2652, 0.952], ["O", 0.5103, 0.6323, 0.5681], ["O", 0.2905, 0.0131, 0.9466], ["O", 0.3931, 0.8921, 0.4639], ["Al", 0.6933, 0.0987, 0.7767], ["O", 0.8874, 0.8436, 0.5816], ["O", 0.0673, 0.458, 0.5645], ["O", 0.7417, 0.3502, 0.7054], ["Al", 0.7426, 0.6781, 0.6957], ["Al", 0.5024, 0.7911, 0.5735], ["Ga", 0.1145, 0.2799, 0.7195], ["O", 0.9872, 0.1127, 0.5678], ["O", 0.4883, 0.399, 0.7338], ["Al", 0.1518, 0.0618, 0.9264], ["Ga", 0.177, 0.8694, 0.7835], ["O", 0.1343, 0.2187, 0.9204], ["O", 0.3394, 0.5539, 0.7927], ["O", 0.9316, 0.2438, 0.9607], ["Al", 0.1571, 0.8087, 0.8814], ["O", 0.2231, 0.7351, 0.755], ["O", 0.5011, 0.7523, 0.9365], ["Ga", 0.4697, 0.5609, 0.7536], ["O", 0.7724, 0.222, 0.4962], ["Al", 0.8307, 0.0788, 0.6863], ["O", 0.6361, 0.6458, 0.8713], ["Al", 0.2289, 0.1982, 0.6471], ["Ga", 0.6557, 0.5426, 0.823], ["Al", 0.8664, 0.3577, 0.6768], ["O", 0.1759, 0.8911, 0.6635], ["O", 0.4526, 0.0895, 0.5538], ["O", 0.6345, 0.5324, 0.7653], ["O", 0.6398, 0.8329, 0.8154], ["O", 0.6385, 0.25, 0.7777], ["Al", 0.8562, 0.1554, 0.5352], ["O", 0.5493, 0.2517, 0.6393], ["Ga", 0.4126, 0.0359, 0.7544], ["Al", 0.566, 0.2996, 0.9093], ["O", 0.916, 0.5647, 0.8862], ["Al", 0.3298, 0.9171, 0.6601], ["O", 0.3514, 0.9198, 0.7183], ["O", 0.981, 0.3763, 0.7137], ["O", 0.4387, 0.5045, 0.6345], ["Al", 0.1443, 0.5636, 0.5315], ["O", 0.0907, 0.5537, 0.4816], ["O", 0.8371, 0.9264, 0.9719], ["O", 0.5161, 0.2245, 0.8615], ["Al", 0.2262, 0.8068, 0.5444], ["O", 0.7783, 0.7888, 0.6572], ["O", 0.6232, 0.4425, 0.9096], ["O", 0.3376, 0.5751, 0.7147], ["O", 0.9441, 0.0274, 0.8187], ["O", 0.1595, 0.6591, 0.9012], ["Al", 0.2485, 0.5173, 0.9113], ["O", 0.2673, 0.7247, 0.5005], ["O", 0.0771, 0.9657, 0.7478], ["O", 0.6021, 0.6007, 0.9724], ["Al", 0.2141, 0.2513, 0.8738], ["Al", 0.1059, 0.0847, 0.5301], ["O", 0.8295, 0.0862, 0.7439], ["O", 0.6623, 0.8022, 0.7188], ["Al", 0.0902, 0.9829, 0.6916], ["Ga", 0.0407, 0.5765, 0.6603], ["O", 0.4882, 0.9582, 0.6521], ["O", 0.0905, 0.5822, 0.7165], ["O", 0.967, 0.0494, 0.4991], ["Al", 0.8888, 0.5489, 0.8328], ["O", 0.5738, 0.0593, 0.4789], ["Ga", 0.4082, 0.8897, 0.9266], ["O", 0.1068, 0.284, 0.6253], ["O", 0.8729, 0.5894, 0.5648], ["Al", 0.3258, 0.5905, 0.6597], ["Al", 0.8285, 0.1901, 0.9225], ["O", 0.4471, 0.1406, 0.7101], ["Ga", 0.3833, 0.2795, 0.73], ["O", 0.1792, 0.4081, 0.7632]]}, "structure_after_r2scan": {"lattice_angstrom": [[11.361, 0.0, 0.0], [0.0, 11.361, 0.0], [0.0, 0.0, 32.029]], "sites_fractional": [["Ge", 0.0189, 0.0303, 0.4426], ["Ge", 0.241, 0.2324, 0.443], ["Ge", 0.9949, 0.4925, 0.439], ["Ge", 0.2848, 0.7787, 0.447], ["Ge", 0.4867, 0.9914, 0.4379], ["Ge", 0.788, 0.2863, 0.4437], ["Ge", 0.5259, 0.5412, 0.4426], ["Ge", 0.7347, 0.7464, 0.4476], ["Ge", 0.1323, 0.3761, 0.399], ["Ge", 0.3726, 0.1259, 0.3962], ["Ge", 0.1301, 0.878, 0.4036], ["Ge", 0.3819, 0.6375, 0.3987], ["Ge", 0.6296, 0.3838, 0.4037], ["Ge", 0.8802, 0.1373, 0.3984], ["Ge", 0.6298, 0.8781, 0.399], ["Ge", 0.8747, 0.6347, 0.4017], ["Ge", 0.0067, 0.2547, 0.3534], ["Ge", 0.2483, 0.9985, 0.3541], ["Ge", 0.0027, 0.7544, 0.3567], ["Ge", 0.2559, 0.5048, 0.3556], ["Ge", 0.5044, 0.2561, 0.3564], ["Ge", 0.7546, 0.0046, 0.3554], ["Ge", 0.5051, 0.7565, 0.3533], ["Ge", 0.7521, 0.5047, 0.356], ["Ge", 0.125, 0.125, 0.3104], ["Ge", 0.375, 0.375, 0.3104], ["Ge", 0.125, 0.625, 0.3104], ["Ge", 0.375, 0.875, 0.3104], ["Ge", 0.625, 0.125, 0.3104], ["Ge", 0.875, 0.375, 0.3104], ["Ge", 0.625, 0.625, 0.3104], ["Ge", 0.875, 0.875, 0.3104], ["Ge", 0.0, 0.0, 0.266], ["Ge", 0.25, 0.25, 0.266], ["Ge", 0.0, 0.5, 0.266], ["Ge", 0.25, 0.75, 0.266], ["Ge", 0.5, 0.0, 0.266], ["Ge", 0.75, 0.25, 0.266], ["Ge", 0.5, 0.5, 0.266], ["Ge", 0.75, 0.75, 0.266], ["Ge", 0.125, 0.375, 0.2217], ["Ge", 0.375, 0.125, 0.2217], ["Ge", 0.125, 0.875, 0.2217], ["Ge", 0.375, 0.625, 0.2217], ["Ge", 0.625, 0.375, 0.2217], ["Ge", 0.875, 0.125, 0.2217], ["Ge", 0.625, 0.875, 0.2217], ["Ge", 0.875, 0.625, 0.2217], ["Ge", 0.0, 0.25, 0.1774], ["Ge", 0.25, 0.0, 0.1774], ["Ge", 0.0, 0.75, 0.1774], ["Ge", 0.25, 0.5, 0.1774], ["Ge", 0.5, 0.25, 0.1774], ["Ge", 0.75, 0.0, 0.1774], ["Ge", 0.5, 0.75, 0.1774], ["Ge", 0.75, 0.5, 0.1774], ["Ge", 0.125, 0.125, 0.133], ["Ge", 0.375, 0.375, 0.133], ["Ge", 0.125, 0.625, 0.133], ["Ge", 0.375, 0.875, 0.133], ["Ge", 0.625, 0.125, 0.133], ["Ge", 0.875, 0.375, 0.133], ["Ge", 0.625, 0.625, 0.133], ["Ge", 0.875, 0.875, 0.133], ["Ge", 0.0057, 0.993, 0.0896], ["Ge", 0.2494, 0.2518, 0.0871], ["Ge", 0.9941, 0.4961, 0.0859], ["Ge", 0.2485, 0.7515, 0.0881], ["Ge", 0.4999, 0.9948, 0.0883], ["Ge", 0.7488, 0.255, 0.0891], ["Ge", 0.4973, 0.4989, 0.0861], ["Ge", 0.7466, 0.7516, 0.0896], ["Ge", 0.112, 0.3595, 0.04], ["Ge", 0.3787, 0.1231, 0.0445], ["Ge", 0.1241, 0.8712, 0.0401], ["Ge", 0.3654, 0.6252, 0.0426], ["Ge", 0.6251, 0.3731, 0.0406], ["Ge", 0.8705, 0.1149, 0.0517], ["Ge", 0.6157, 0.8599, 0.043], ["Ge", 0.8563, 0.6245, 0.0435], ["Ge", 0.0057, 0.1945, 0.002], ["Ge", 0.2738, 0.983, 0.0008], ["Ge", 0.9924, 0.7345, 0.9991], ["Ge", 0.2099, 0.5204, 0.0033], ["Ge", 0.5303, 0.2143, 0.0003], ["Ge", 0.7416, 0.9996, 0.0083], ["Ge", 0.4934, 0.7388, 0.9932], ["Ge", 0.7181, 0.5239, 0.9943], ["O", 0.8532, 0.3191, 0.8946], ["Ga", 0.9441, 0.224, 0.606], ["O", 0.2715, 0.0648, 0.6269], ["O", 0.5417, 0.7769, 0.6209], ["Al", 0.6145, 0.3809, 0.7396], ["Al", 0.5787, 0.0968, 0.8716], ["O", 0.0915, 0.0781, 0.9813], ["O", 0.6617, 0.0396, 0.6691], ["Al", 0.4878, 0.2857, 0.8109], ["O", 0.582, 0.8864, 0.5448], ["O", 0.4484, 0.3621, 0.5599], ["O", 0.2917, 0.4961, 0.9588], ["O", 0.0242, 0.2138, 0.7661], ["O", 0.7834, 0.661, 0.8124], ["Ga", 0.1673, 0.4145, 0.5966], ["O", 0.163, 0.5392, 0.637], ["O", 0.8033, 0.8573, 0.8759], ["Ga", 0.6046, 0.8778, 0.6624], ["O", 0.0763, 0.4568, 0.9217], ["O", 0.3289, 0.286, 0.4832], ["O", 0.9454, 0.7434, 0.9442], ["O", 0.7152, 0.0624, 0.5486], ["Al", 0.9408, 0.7132, 0.5737], ["Al", 0.7732, 0.4558, 0.8985], ["Al", 0.9403, 0.52, 0.736], ["O", 0.448, 0.7318, 0.7517], ["Al", 0.8853, 0.8497, 0.6355], ["O", 0.6303, 0.6404, 0.4651], ["Al", 0.8187, 0.0016, 0.8522], ["O", 0.8336, 0.3138, 0.5731], ["O", 0.9697, 0.7178, 0.63], ["Al", 0.9521, 0.0748, 0.7681], ["O", 0.7525, 0.4474, 0.8411], ["Ga", 0.0483, 0.3508, 0.7981], ["Ga", 0.7541, 0.8989, 0.5391], ["O", 0.862, 0.0559, 0.9016], ["Ga", 0.3524, 0.2399, 0.5363], ["O", 0.2101, 0.1631, 0.5492], ["O", 0.2865, 0.3092, 0.6138], ["O", 0.9018, 0.464, 0.6361], ["O", 0.6407, 0.5739, 0.6615], ["O", 0.8527, 0.2108, 0.6546], ["O", 0.3835, 0.5747, 0.89], ["Al", 0.3257, 0.9879, 0.8512], ["Ga", 0.4088, 0.5124, 0.5377], ["Al", 0.5298, 0.5998, 0.9134], ["O", 0.8958, 0.3891, 0.4616], ["O", 0.3355, 0.8589, 0.5722], ["O", 0.6508, 0.1155, 0.986], ["O", 0.0915, 0.1378, 0.6833], ["O", 0.2667, 0.3929, 0.8715], ["O", 0.0604, 0.9245, 0.9106], ["O", 0.2884, 0.8596, 0.8808], ["Al", 0.5611, 0.0392, 0.5318], ["O", 0.0946, 0.8248, 0.8292], ["O", 0.0599, 0.3047, 0.8509], ["Al", 0.0078, 0.6008, 0.9232], ["O", 0.8399, 0.6046, 0.7102], ["O", 0.3563, 0.2413, 0.7881], ["O", 0.3955, 0.8796, 0.9858], ["Ga", 0.5417, 0.6148, 0.6218], ["Al", 0.285, 0.0299, 0.572], ["O", 0.9524, 0.4878, 0.7903], ["O", 0.7906, 0.8163, 0.4926], ["O", 0.3244, 0.7476, 0.6628], ["O", 0.9116, 0.975, 0.6682], ["O", 0.1589, 0.9571, 0.5454], ["O", 0.5032, 0.4354, 0.8248], ["Al", 0.3203, 0.7589, 0.72], ["Al", 0.7119, 0.7593, 0.8461], ["O", 0.3034, 0.9673, 0.7964], ["O", 0.0852, 0.6113, 0.9824], ["Al", 0.4316, 0.3563, 0.616], ["O", 0.2358, 0.2953, 0.6933], ["O", 0.0866, 0.7083, 0.5532], ["O", 0.5531, 0.9929, 0.7592], ["O", 0.251, 0.5084, 0.5522], ["Al", 0.0053, 0.3232, 0.9096], ["Al", 0.9007, 0.8988, 0.923], ["O", 0.8094, 0.4961, 0.9517], ["O", 0.4677, 0.9916, 0.8809], ["O", 0.13, 0.1344, 0.4676], ["Al", 0.194, 0.5673, 0.7501], ["O", 0.2363, 0.1023, 0.8677], ["Ga", 0.3608, 0.4963, 0.8406], ["Al", 0.8899, 0.4613, 0.579], ["Al", 0.5704, 0.8291, 0.7621], ["Ga", 0.5086, 0.114, 0.6639], ["O", 0.6604, 0.1837, 0.9083], ["O", 0.4321, 0.5074, 0.4832], ["O", 0.6836, 0.0678, 0.8312], ["O", 0.4707, 0.2642, 0.9531], ["O", 0.4867, 0.6362, 0.5647], ["O", 0.2774, 0.0114, 0.9453], ["O", 0.3845, 0.8929, 0.4623], ["Al", 0.6673, 0.098, 0.7746], ["O", 0.8684, 0.8552, 0.5786], ["O", 0.0399, 0.4599, 0.5623], ["O", 0.7169, 0.3486, 0.704], ["Al", 0.7229, 0.6789, 0.6884], ["Al", 0.4798, 0.7955, 0.571], ["Ga", 0.0862, 0.2816, 0.7168], ["O", 0.9567, 0.1341, 0.5579], ["O", 0.4625, 0.4021, 0.7293], ["Al", 0.1387, 0.0628, 0.9258], ["Ga", 0.1527, 0.8718, 0.7807], ["O", 0.1203, 0.2186, 0.9177], ["O", 0.3171, 0.5537, 0.7903], ["O", 0.92, 0.2423, 0.9584], ["Al", 0.1407, 0.8091, 0.8798], ["O", 0.1976, 0.7351, 0.7536], ["O", 0.4847, 0.7502, 0.9351], ["Ga", 0.4458, 0.5609, 0.7514], ["O", 0.7551, 0.2272, 0.4919], ["Al", 0.8027, 0.0846, 0.6837], ["O", 0.6187, 0.6468, 0.8693], ["Al", 0.2029, 0.2016, 0.6456], ["Ga", 0.6368, 0.5432, 0.821], ["Al", 0.8387, 0.3619, 0.6739], ["O", 0.1441, 0.8958, 0.6588], ["O", 0.4272, 0.0943, 0.5534], ["O", 0.6111, 0.5309, 0.763], ["O", 0.6226, 0.829, 0.8115], ["O", 0.608, 0.2486, 0.7759], ["Al", 0.8133, 0.1845, 0.5383], ["O", 0.518, 0.2534, 0.6395], ["Ga", 0.3904, 0.0221, 0.7502], ["Al", 0.5505, 0.3006, 0.9092], ["O", 0.9001, 0.5649, 0.8836], ["Al", 0.2992, 0.9167, 0.6573], ["O", 0.3156, 0.9171, 0.7156], ["O", 0.9549, 0.3794, 0.7103], ["O", 0.4135, 0.51, 0.6325], ["Al", 0.1192, 0.5651, 0.5297], ["O", 0.0747, 0.5569, 0.4791], ["O", 0.8286, 0.9291, 0.9707], ["O", 0.4963, 0.2273, 0.8615], ["Al", 0.2044, 0.8112, 0.5422], ["O", 0.7532, 0.7972, 0.6522], ["O", 0.6085, 0.4433, 0.909], ["O", 0.3121, 0.5796, 0.7121], ["O", 0.9188, 0.0264, 0.8155], ["O", 0.1416, 0.6583, 0.8983], ["Al", 0.2306, 0.5176, 0.9096], ["O", 0.2503, 0.7328, 0.4983], ["O", 0.0529, 0.969, 0.7451], ["O", 0.5934, 0.6037, 0.971], ["Al", 0.1977, 0.2506, 0.8703], ["Al", 0.0825, 0.0835, 0.5252], ["O", 0.8034, 0.0898, 0.7413], ["O", 0.6373, 0.7943, 0.7143], ["Al", 0.0629, 0.9866, 0.6889], ["Ga", 0.0129, 0.583, 0.6584], ["O", 0.4587, 0.9615, 0.6536], ["O", 0.0669, 0.5848, 0.7141], ["O", 0.9709, 0.0075, 0.4936], ["Al", 0.8692, 0.5487, 0.8309], ["O", 0.5554, 0.0637, 0.479], ["Ga", 0.3937, 0.8894, 0.9249], ["O", 0.0806, 0.2856, 0.6224], ["O", 0.8496, 0.5984, 0.5619], ["Al", 0.298, 0.5934, 0.6568], ["Al", 0.8113, 0.189, 0.9218], ["O", 0.4199, 0.1443, 0.7132], ["Ga", 0.3519, 0.2848, 0.7326], ["O", 0.1544, 0.4112, 0.7603]]}, "definitions": "The barrier for holes is the channel's valence edge less the insulator's, and that for electrons is the insulator's conduction edge less the channel's. By our own rule, the glass's valence edge passes over one filled level for every 20 anions, which in oxides usually puts it 0.2 to 0.7 eV under the highest, and with nitrogen can put it further. Its conduction edge passes over up to as many empty levels that are spread over fewer than ten atoms.", "run_times": ["r²SCAN and HSE06 on the channel's crystal in our DFT code (8 atoms): 44 s on 16 vCPUs (Intel Xeon).", "melt, quench and vibrations of the glass with PET-MAD, 6 runs (125 atoms): 1,809 to 3,033 s each on 4 vCPUs (AMD EPYC, Intel Xeon).", "r²SCAN relaxation of the glass in our DFT code, 6 runs (125 atoms): 130 to 569 s each on 16 vCPUs (AMD EPYC).", "levels of the glass in our DFT code, once with HSE06 and twice with dielectric-dependent PBE0, 6 runs (125 atoms): 205 to 572 s each on 16 vCPUs (AMD EPYC, Intel Xeon).", "melt and quench of the insulator on the channel with PET-MAD, 10 runs (254 atoms): 967 to 1,960 s each on 16 vCPUs (AMD EPYC, Intel Xeon).", "r²SCAN relaxation of the stack in our DFT code, 10 runs (254 atoms): 199 to 619 s each on 16 vCPUs (AMD EPYC, Intel Xeon)."]}